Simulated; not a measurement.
{"formula": "MnO(SO4)", "space_group": "C2/c", "property": "magnetocrystalline anisotropy and orbital moments", "method": {"name": "r²SCAN with spin–orbit coupling, in the projected form, by second variation, without the spins' canting", "program": "dft", "known_error": "On insulators with first-row d³ or high-spin d⁵ ions in our tests, it missed the measured anisotropy by up to 0.35 meV per magnetic atom. On eight of those in the DFT code, second variation missed by up to 0.13 meV, which was half of that crystal's measured value, and gave the wrong sign for one with a tiny anisotropy. r²SCAN has no unique form for spins that can tilt. On 60 random magnets with small cells, in the DFT code but with older PAW data and coarser k-meshes, the spin–orbit part in its multicollinear form, which we trust less, differed from the projected form's by a median of 21%, and had the other sign for 6."}, "notes": ["Spin–orbit coupling is added to the collinear state by second variation. In r²SCAN the spin moments within atomic spheres are Mn ±2.16 μB. This calculation leaves out the U, so its moments and gap differ from the ground state's. Without spin–orbit coupling, and on a rough k-mesh, the gap is about 1.0 eV.", "The anisotropy is for 0 K, and includes the dipolar energy. We haven't tested the orbital moments against measurements.", "The remaining notes are on the crystal's structure and ground state.", "In our tests on oxides, the gap in r²SCAN with a U missed measured ones by 0.5 eV on average, and was about as often too wide as too narrow.", "r²SCAN+U can choose the wrong magnetic order, or give one to a crystal that really has none."], "caution": "Some of these results are doubtful; see the notes after them.", "values": {"anisotropy_constant_MJ_per_m3": 0.059, "anisotropy_energy_meV_per_magnetic_atom": 0.028, "easy_axis": "[1 0 0.26]", "hard_axis": "[0.18 0 1]", "direction_is_clear_of_the_known_error": false, "orbital_moments_μB": {"spins along [1 0 0.26]": {"Mn": -0.014}, "spins along b": {"Mn": -0.017}}}, "structure": {"cell": {"a": 6.458, "b": 7.875, "c": 6.728, "beta": 115.14}, "sites": [["Mn", "4a", 0, 0, 0], ["S", "4e", 0, 0.3281, 0.25], ["O", "4e", 0, 0.9254, 0.25], ["O", "8f", 0.0991, 0.2229, 0.1295], ["O", "8f", 0.1797, 0.4382, 0.4079]], "relaxed_in": "r²SCAN+U (U = 1.7 eV on Mn)", "starting_structure": "a calculated one from the Alexandria database"}, "ground_state": {"method": "r²SCAN+U", "program": "dft", "energy_above_hull_meV_per_atom": 105, "magnetic_order": "antiferromagnetic"}, "notes_on_the_results": {"notes": ["In the calculated order, spins are opposed in all of the Mn–Mn pairs at 3.36 Å. The real crystal's pattern can be another.", "The easiest direction comes out as [1 0 0.26]. Spins along b cost 0.0283 meV per magnetic atom more, and along [0.18 0 1], the hardest, 0.1691. The barrier between the first two is K = 0.059 MJ/m³. K is less than semilocal functionals usually miss by in an insulator, so which direction is easier isn't settled.", "In meV per magnetic atom, the energy along b less that along [1 0 0.26] is made of +0.0316 from spin–orbit coupling in second variation and −0.0033 from the dipolar fields between the atoms (without a sample's shape). Half the change in each element's spin–orbit energy is Mn +0.0287, S +0.0000, O +0.0025. That splits what two elements cause together equally between them, and would add up to the first part if second order were exact.", "Orbital moments are means over a site's atoms, projected on orthogonalised (Löwdin) atomic orbitals, in second variation, and positive where parallel to the atom's spin.", "The dipolar part is summed over the spin density of the run without spin–orbit coupling. It leaves out each atom's field on itself, taking an atom to be all the points that lie nearest to it. With touching spheres as the atoms, it would be −0.0035 meV per magnetic atom, in place of −0.0033.", "In its projected form, r²SCAN sees the spin density only along the direction that is being tested, so a tilt of the spins away from that direction has no exchange field. Symmetry lets the spins cant when they lie along some of these directions. The projected form leaves out the energy of that canting, which can exceed the whole anisotropy, and reverse its sign. Second variation in the multicollinear form, which includes canting but can also give an ion a false anisotropy, above all one of spin ½, would make the whole energy along b less that along [1 0 0.26] −0.045 meV per magnetic atom, in place of +0.028, and b the easiest direction.", "The finest k-mesh has 384 points, with a smearing of 0.05 eV. The directions are compared by their free energies at that smearing. The PAW data and the cutoff, of 594 eV, are the defaults of the DFT code.", "The remaining notes are on the crystal's structure and ground state.", "Another structure of this formula, one from the Materials Project in space group P-1, lies 10 meV per atom below the crystal."]}, "run_times": {"this_property": ["r²SCAN single point (28 atoms, 48 k-points, spin-polarised): 16 s on 4 vCPUs (Intel Xeon).", "NumPy and SciPy, dipolar sum over the spin density: 10 s on 4 vCPUs (Intel Xeon).", "r²SCAN single point with force-theorem magnetic anisotropy, continued from the converged state, 2 runs (28 atoms, 48 k-points, 384-point k-mesh for the non-self-consistent bands, spin-polarised): 3.9 to 6.6 min each on 4 vCPUs (Intel Xeon).", "Together these used 44 vCPU-minutes."]}}